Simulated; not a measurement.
{"formula": "Ba3LaTe4", "space_group": "Cmmm", "property": "orbital make-up of the electronic states", "method": {"name": "r²SCAN+rVV10, with Löwdin's projections of the states", "program": "our DFT code", "known_error": "In our tests on 61 crystals, our DFT code and VASP agreed within 0.05 eV on a centre and 1 point on a share nine times in ten, but another choice of orbitals often changes a share by 10 to 60% of itself, and typically moves a centre by 0.1 eV, or by 0.3 for an early metal's d and 0.7 for a metal's p."}, "notes": ["Our DFT code projects the states on free atoms' orbitals, made orthogonal by Löwdin's method, and our own script averages over energy, so counts and shares are approximate.", "A shell's centre is the mean energy of the middle 80% of its filled states, over all its element's atoms, and its marks are the means around their 10% and 90% points. Its count includes its share of the bonds, so a formally empty shell has one too.", "Energies are from the Fermi level, and states are counted down to −12 eV, or −17 for Ba 5p, La 5d, Te 5s and Te 5p. A shell may have gaps between its marks, so its centre is a mean and needn't be a level. Weight in a distant band can pull a mark far out, and the centre too.", "Densities of states are of both spins, and are converged to about 5%, except beside narrow peaks and in dips. Those at the Fermi level are averaged over about 0.1 eV, so beside a steep edge they take in its tail.", "The rest of the states lies in shells that aren't named, such as most elements' outer s, or in no orbital, as between the atoms. Most metals' empty p shells aren't projected on, so their neighbours' counts and shares take in part of that weight.", "The empty d shell of Ba is projected on for the shares, and not for the counts.", "The d shells of Ba and La are wide enough to take in part of the neighbours' states, so their weight in the filled states and at the Fermi level can be too high.", "The f shell of La is empty in the free atom, so its count is mixed in from other states, and its weight in the filled states and at the Fermi level depends much on the projection.", "These states are calculated without spin–orbit coupling, which would split Ba 5p and Te 5p."], "values": {"filled_shells": {"Ba 5p": {"electrons_per_atom": 6.0, "centre_eV": -14.58, "lower_mark_eV": -14.9, "upper_mark_eV": -13.9}, "La 5d": {"electrons_per_atom": 2.0, "centre_eV": null, "lower_mark_eV": null, "upper_mark_eV": -0.2}, "La 4f": {"electrons_per_atom": 0.2, "centre_eV": -2.67, "lower_mark_eV": -4.5, "upper_mark_eV": -0.2}, "Te 5s": {"electrons_per_atom": 1.8, "centre_eV": -11.69, "lower_mark_eV": -12.7, "upper_mark_eV": -11.4}, "Te 5p": {"electrons_per_atom": 5.1, "centre_eV": -3.39, "lower_mark_eV": -4.2, "upper_mark_eV": -2.8}}, "states_at_the_fermi_level_per_eV_per_atom": 0.32, "mean_states_per_eV_per_atom_in_ranges_from_the_fermi_level": {"−1.5 to 0 eV": 0.083, "−0.3 to 0 eV": 0.27, "0 to 0.3 eV": 0.44, "0 to 1.5 eV": 1.64}, "shares_at_the_fermi_level_percent": {"Ba 5d": 47, "La 5d": 36, "La 4f": 6, "Te 5p": 6, "the rest": 5}, "states_at_the_fermi_level_per_eV_per_atom_of_its_element": {"Ba 5d": 0.4, "La 5d": 0.93, "La 4f": 0.16, "Te 5s": 0.001, "Te 5p": 0.035}}, "structure": {"cell": {"a": 9.733, "b": 13.697, "c": 4.817}, "sites": [["Ba", "2a", 0, 0, 0], ["Ba", "4f", 0.25, 0.25, 0.5], ["La", "2b", 0.5, 0, 0], ["Te", "4h", 0.2655, 0, 0.5], ["Te", "4i", 0, 0.2592, 0]], "relaxed_in": "r²SCAN+rVV10", "starting_structure": "a calculated one from the Alexandria database"}, "ground_state": {"method": "r²SCAN+rVV10", "program": "our DFT code", "energy_above_hull_meV_per_atom": 31, "magnetic_order": "none"}, "notes_on_the_results": {"notes": ["Part of La 5d lies far down, among the s bands, which pull its lower mark down to −8.8 eV, and can pull its centre too, which comes out at −3.27 eV, so neither is given as a value.", "Within 1.5 eV of the Fermi level the density of states, per eV and atom and averaged over about 0.1 eV, is highest (5.93) at +0.90 eV. It stays above half of that from +0.78 to +1.03 eV. Unaveraged, it is under 0.002, as in a gap or a very light band, from about −2.24 to −0.69 eV."]}, "run_times": {"this_property": ["Our DFT code, r²SCAN+rVV10 single point with density of states, 2 runs (8 atoms, 200 k-points, 1,134-point k-mesh for the density of states): 38 to 42 s each on 16 vCPUs (AMD EPYC).", "Of these, the runs added for the analysis of the shells (methods run: r²SCAN+rVV10) used 11 vCPU-minutes.", "Of these, the runs added for the analysis of the Fermi level (methods run: r²SCAN+rVV10) used 10 vCPU-minutes.", "A calculation may also rest on runs that weren't added for it."]}}